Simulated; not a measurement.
{"formula": "SnTe", "space_group": "Fm-3m", "property": "the phonon spectrum, its stability, and the vibrational entropy and zero-point energy", "method": {"name": "harmonic phonons, starting from the crystal as relaxed in r²SCAN+rVV10", "program": "dft", "settings": {"functional": "PBEsol"}, "run_in": "PBEsol", "as_run": ["The crystal was first relaxed again in that method, from 31.70 to 31.03 Å³ per atom."], "by_quantity": ["standard entropy: PBEsol, harmonic, at 298 K, on the crystal relaxed again in that", "heat capacity: PBEsol, harmonic, at constant volume, at 298 K, on the crystal relaxed again in that", "highest phonon at Γ without LO–TO splitting: PBEsol, harmonic, on the crystal relaxed again in that"], "in_general": "Force constants come from frozen waves, after relaxing the crystal again if the functional is another, and the LO–TO splitting from Born charges. Anharmonicity is left out, so a structure that heat keeps stable can have imaginary modes. Soft modes depend strongly on the cell, and therefore on the functional. Nine in ten simple crystals' entropies lie within 6% of measured ones (76 tests; CRC Handbook; Robie and Hemingway, 1995). The DFT code gives the forces and Born charges. Our own scripts find the force constants and frequencies at the calculated wavevectors. phonopy interpolates between them, and the scripts sum over its modes."}, "notes": ["Dispersion: every mode's frequency in cm⁻¹ along three lines from Γ, in the reciprocal axes of the conventional cell, up to the wave that doubles the primitive cell. A point with * is interpolated."], "structure": {"cell": {"a": 6.33}, "sites": [["Sn", "4a", 0, 0, 0], ["Te", "4b", 0.5, 0.5, 0.5]], "relaxed_in": "r²SCAN+rVV10", "starting_structure": "a measured one from the Crystallography Open Database"}, "values": {"has_no_imaginary_phonon_by_PBEsol": true, "lowest_optical_phonon_at_Γ_(negative_if_imaginary)_by_PBEsol_in_cm⁻¹": 34, "highest_phonon_at_Γ_without_the_LO_shift_by_PBEsol_in_cm⁻¹": 34, "lowest_phonon_among_the_waves_that_double_the_cell_(negative_if_imaginary)_by_PBEsol_in_cm⁻¹": 33, "most_imaginary_phonon_(negative_or_0_if_there_is_none)_by_PBEsol_in_cm⁻¹": 0, "top_of_the_phonon_spectrum_by_PBEsol_in_cm⁻¹": 141, "mean_phonon_frequency_by_PBEsol_in_cm⁻¹": 80, "ratio_of_the_lowest_phonon_gap's_upper_edge_to_its_lower_(1_if_there_is_no_gap)_by_PBEsol": 1, "zero-point_energy_by_PBEsol_in_meV_per_atom": 14.8, "vibrational_entropy_at_298_K_by_PBEsol_in_J/(K·mol_of_atoms)": 50.4, "harmonic_heat_capacity_at_298_K_by_PBEsol_in_J/(K·mol_of_atoms)": 24.6}, "notes_on_the_results": {"notes": ["Harmonic phonons with PBEsol, by frozen waves at 8 distinct wavevectors, interpolated by phonopy from a superlattice that is at least 17 Å across. The crystal was first relaxed again in that method, from 31.70 to 31.03 Å³ per atom. The electrons are smeared by 0.15 eV, which weakens any anomaly that comes from the Fermi surface.", "Structure in PBEsol: {\"group\": \"Fm-3m\", \"cell\": {\"a\": 6.285}, \"sites\": [[\"Sn\", \"4a\", 0, 0, 0], [\"Te\", \"4b\", 0.5, 0.5, 0.5]]} Neighbours: Sn has 6 Te at 3.14 Å [SnTe₆ octahedron]. Te has 6 Sn at 3.14 Å.", "Stability: no mode is imaginary at the wavevectors that were calculated, and the interpolation finds none between them, though it can miss a weak instability to a uniform strain.", "At Γ the optical modes are at 34 (×3) cm⁻¹. The whole spectrum's top is 141 cm⁻¹.", "On the zone's boundary, where a wave doubles the cell, the lowest mode at each point is 33 cm⁻¹ at X and 80 cm⁻¹ at L. The softest has 77% of its kinetic energy on Sn and 23% on Te, and moves the atoms mostly across the wavevector. Sn moves furthest.", "The spectrum has no gap wider than 6 cm⁻¹.", "The mean frequency is 80 cm⁻¹. By element it is 75 for Sn and 85 for Te. At 298 K the root-mean-square displacement along one axis is 0.130 Å for Sn and 0.107 Å for Te.", "The zero-point energy is 14.8 meV per atom, and the vibrational free energy, with it, is −78 meV per atom at 298 K, −266 at 600 K and −575 at 1000 K. At 298 K the entropy is 50.4 and the heat capacity at constant volume 24.6 J/(K·mol of atoms), which is 99% of 3R. These leave out anharmonicity, thermal expansion and the electrons' part.", "Along (ζ, 0, 0), ζ = 0: 0 (×3), 34 (×3); ζ = 1/4*: 22 (×2), 51, 64 (×2), 94; ζ = 1/2: 29 (×2), 73 (×2), 90, 105; ζ = 3/4*: 38 (×2), 66, 72 (×2), 96; ζ = 1: 33 (×2), 45, 77 (×2), 82.", "Along (ζ, ζ, 0), ζ = 0: as above; ζ = 1/4*: 31, 45, 60, 81, 90, 116; ζ = 1/2: 41, 75, 83, 97, 102, 112; ζ = 3/4*: 50, 51, 66, 79, 94, 112; ζ = 1: 33 (×2), 45, 77 (×2), 82.", "Along (ζ, ζ, ζ), ζ = 0: as above; ζ = 1/8*: 27 (×2), 38, 67 (×2), 87; ζ = 1/4: 50 (×2), 66, 100 (×2), 133; ζ = 3/8*: 68 (×2), 88, 106 (×2), 139; ζ = 1/2: 80 (×2), 101 (×2), 107, 124."]}, "run_times": {"this_calculation": ["PBEsol single point, 5 runs (2 atoms): from 1 s (5×5×5 k-mesh) to 64 s (16×16×16 k-mesh) on 4 vCPUs (Intel Xeon), summing to 2.2 min.", "PBEsol single point, 9 runs: from 10 s (4 atoms, 2,048 k-points) to 79 s (8 atoms, 1,024 k-points) on 16 vCPUs, summing to 5.3 min.", "PBEsol relaxation (2 atoms, 7×7×7 k-mesh, 4 steps): 3 s on 4 vCPUs (Intel Xeon).", "PBEsol single point with band energies, 7 runs (2 atoms, 7×7×7 k-mesh): from 1 s (bands at 15 k-points) to 3 s (bands at 378 k-points) on 4 vCPUs (Intel Xeon), summing to 12 s.", "phonopy, phonon spectrum and thermal properties from given force constants (2 atoms): 2 s on 4 vCPUs (Intel Xeon).", "phonopy, phonon dispersion from given force constants (2 atoms): 1 s on 4 vCPUs (Intel Xeon).", "Together these used 95 vCPU-minutes."]}}